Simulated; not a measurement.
{"formula": "La3SnO", "space_group": "Imm2", "property": "electric field gradients and quadrupole couplings", "method": {"name": "r²SCAN+rVV10", "program": "dft", "known_error": "In our tests on 74 crystals, none a known magnet or with a U, 83 quadrupole couplings lay typically 10% from the measured ones, but small ones can be far off, and in four salts with nearly degenerate d orbitals Fe's Mössbauer splittings were mostly 1.6 to 3 times too large."}, "notes": ["The gradients are for atoms at rest. Vzz is the tensor's principal value of largest size. A coupling is the size of eQVzz/h, for the isotope's tabulated quadrupole moment Q (Stone, IAEA, INDC(NDS)-0833, 2021). A site's number counts its element's sites in the structure's order.", "Spin–orbit coupling is left out, which can move the gradients at and beside Sn. In our tests it moved some heavy elements' by next to nothing, and Bi's in Bi₂Se₃ by over half.", "The gradients are those of the magnetic state, whose order, uneven filling of the orbitals or slight distortion can give a site a gradient or an asymmetry that the structure's symmetry forbids. Where it makes a site's atoms differ, the largest is given. An NQR line leaves out the hyperfine field of that order, which would split it."], "caution": "Some of these results are doubtful; see the notes after them.", "structure": {"cell": {"a": 4.325, "b": 5.219, "c": 12.352}, "sites": [["La", "2a", 0, 0, 0], ["La", "2a", 0, 0, 0.4246], ["La", "2b", 0, 0.5, 0.2048], ["Sn", "2b", 0, 0.5, 0.7055], ["O", "2b", 0, 0.5, 0.0114]], "relaxed_in": "r²SCAN+rVV10", "starting_structure": "a calculated one from the Alexandria database"}, "values": {"sites": {"La1": {"Vzz_1e21_V_per_m2": -4.54, "asymmetry": 0.91, "Vzz_axis": "along b (towards a neighbouring O)", "isotope": "139La", "quadrupole_coupling_size_MHz": 22.6, "highest_NQR_line_MHz": 4.41}, "La2": {"Vzz_1e21_V_per_m2": 32.0, "asymmetry": 0.74, "Vzz_axis": "along b", "isotope": "139La", "quadrupole_coupling_size_MHz": 159, "highest_NQR_line_MHz": 32.1}, "La3": {"Vzz_1e21_V_per_m2": -8.07, "asymmetry": 0.31, "Vzz_axis": "along c (towards a neighbouring O)", "isotope": "139La", "quadrupole_coupling_size_MHz": 40.2, "highest_NQR_line_MHz": 8.53}, "Sn": {"Vzz_1e21_V_per_m2": -7.57, "asymmetry": 0.19}, "O": {"Vzz_1e21_V_per_m2": 1.91, "asymmetry": 0.12, "isotope": "17O", "quadrupole_coupling_size_MHz": 1.18, "highest_NQR_line_MHz": 0.353}}}, "ground_state": {"method": "r²SCAN+rVV10", "program": "dft", "energy_above_hull_meV_per_atom": 86, "magnetic_order": "ferromagnetic", "kind_of_order_is_decided_in_this_method": false}, "notes_on_the_results": {"notes": ["At Sn and O, a coarser mesh of k-points may change the gradient by up to a quarter, or by 0.04 × 10²¹ V/m² where it is small.", "Where the asymmetry is near 1, Vzz's sign and axis say little.", "The remaining notes are on the crystal's structure and ground state.", "The crystal lies 86 meV per atom above another structure of this formula, one from Alexandria in space group Pm-3m.", "DFT often gives a metal weak moments that the real one lacks, so this one's may not be real."]}, "run_times": {"this_property": ["r²SCAN+rVV10 single point with electric field gradients, 2 runs (5 atoms, spin-polarised): 41 s (1,296 k-points) and 2.4 min (3,000 k-points) on 16 vCPUs (AMD EPYC)."]}}